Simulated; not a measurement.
{"formula": "C12H22CaO14", "space_group": "C2", "property": "surface energy and band edges", "of": {"face": "(2 0 1)", "termination": "H (out of HO), with O at 0.11 Å, HO (out of H3O) at 0.78 Å, H2C2 at 1.44 Å, 2 H (out of H3O) at 1.87 Å, HC2 at 2.40 Å, O (out of HO) at 2.65 Å and O at 3.15 Å beneath it as cut"}, "method": {"name": "r²SCAN+rVV10 on a slab, with HSE06 for the band edges that are marked so", "program": "dft", "known_error": "In our tests on ten faces, ionisation energies were on average 0.4 eV off in HSE06 and 0.8 in r²SCAN, and up to 1.1 and 1.7 too low (MgO), and seven faces' affinities 0.3 and 0.4 eV off on average, and up to 0.9 and 1.2; the surface energy is untested."}, "notes": ["The band edges are the crystal's own, and leave out the face's states in the gap.", "Layers, chains or molecules can stay where the learned potential left them, with forces under the limit, so the outer atoms' moves are unsure.", "The cut isn't flat, but goes round some atoms.", "The cut breaks 5.4 Ca–O (2.40 to 2.43 Å) bonds per nm², besides 2.7 H···O (1.74 Å) hydrogen bonds, for the two new faces together.", "The slab is bare and stoichiometric. A learned potential (PET-OMat) chose its cut and starting positions, from which r²SCAN+rVV10 relaxed it, with its middle held. A reconstruction may have been missed.", "The remaining notes are on the crystal's structure and ground state.", "The gap in r²SCAN+rVV10 is typically 20 to 30% too narrow, by our tests."], "structure": {"cell": {"a": 15.56, "b": 5.747, "c": 8.988, "beta": 100.54}, "sites": [["Ca", "2a", 0, 0.0054, 0], ["H", "4c", 0.0144, 0.8849, 0.3705], ["H", "4c", 0.0817, 0.5431, 0.0877], ["H", "4c", 0.12, 0.743, 0.8236], ["H", "4c", 0.1151, 0.5696, 0.3626], ["H", "4c", 0.1289, 0.1958, 0.2562], ["H", "4c", 0.1209, 0.9739, 0.4608], ["H", "4c", 0.1163, 0.0625, 0.6648], ["H", "4c", 0.1882, 0.4134, 0.6168], ["H", "4c", 0.2116, 0.9058, 0.1873], ["H", "4c", 0.2242, 0.5286, 0.0865], ["H", "4c", 0.2491, 0.3587, 0.389], ["C", "4c", 0.0801, 0.9279, 0.3529], ["C", "4c", 0.118, 0.7177, 0.2863], ["C", "4c", 0.1201, 0.3129, 0.8392], ["C", "4c", 0.1472, 0.0753, 0.7844], ["C", "4c", 0.2122, 0.7623, 0.2681], ["C", "4c", 0.2467, 0.051, 0.7941], ["O", "4c", 0.064, 0.6771, 0.1435], ["O", "4c", 0.0716, 0.1215, 0.252], ["O", "4c", 0.0956, 0.3185, 0.9651], ["O", "4c", 0.1156, 0.9, 0.8698], ["O", "4c", 0.1248, 0.4842, 0.7541], ["O", "4c", 0.2354, 0.3399, 0.2788], ["O", "4c", 0.2382, 0.3301, 0.5885]], "relaxed_in": "r²SCAN+rVV10", "starting_structure": "a measured one from the Crystallography Open Database", "slab": {"atoms": 147, "thickness_A": 16.0, "surface_cell": {"a": 5.75, "b": 13.23, "gamma": 102.5}}}, "values": {"surface_energy_J_per_m2": 0.41, "ionisation_energy_eV": 7.64, "electron_affinity_eV": 2.34, "ionisation_energy_hse06_eV": 8.46, "electron_affinity_hse06_eV": 1.85, "gap_at_face_eV": 4.33, "filled_surface_states_above_valence_top_eV": 0.97, "tensile_surface_stress_averaged_over_directions_N_per_m": 0.2, "outer_atoms_move_out_from_slab_middle_A": {"H": -0.18}}, "ground_state": {"method": "r²SCAN+rVV10", "program": "dft", "energy_above_hull_meV_per_atom": 182, "magnetic_order": "none"}, "notes_on_the_results": {"notes": ["The remaining notes are on the crystal's structure and ground state.", "Its volume ends 6% smaller than in the measured structure from which it began. The calculation leaves out thermal and zero-point expansion."]}, "run_times": {"this_property": ["The learned potential PET-OMat, first guess at the structure, which DFT may not use (49 atoms): 21 s on 4 vCPUs (AMD EPYC).", "The learned potential PET-OMat, screening and relaxations of candidate slabs, 5 runs: from 11 s (at most 128 atoms) to 16 min (at most 200 atoms, 7 faces) on 16 vCPUs, summing to 35 min.", "r²SCAN+rVV10 relaxation in a fixed cell, 6 runs (cell with vacuum): from 37 s (98 atoms, 9 k-points, 8 steps) to 85 s (245 atoms, 3 k-points, 7 steps) on 16 vCPUs (AMD EPYC), summing to 6.0 min.", "r²SCAN+rVV10 single point, 12 runs: from 13 s (49 atoms, 48 k-points) to 95 s (245 atoms, 8 k-points, cell with vacuum) on 16 vCPUs (AMD EPYC), summing to 6.2 min.", "r²SCAN+rVV10 single point with band energies, 5 runs: from 7 s (49 atoms, 16 k-points, bands at 1 k-point) to 3.2 min (245 atoms, 8 k-points, bands at 13 k-points, cell with vacuum) on 16 vCPUs (AMD EPYC), summing to 6.5 min.", "HSE06 single point with band energies (49 atoms, 16 k-points, bands at 2 k-points): 59 s on 16 vCPUs (AMD EPYC).", "HSE06 single point, 3 runs (cell with vacuum): from 66 s (98 atoms, 3 k-points) to 2.9 min (147 atoms, 3 k-points) on 16 vCPUs (AMD EPYC), summing to 5.5 min.", "Together these used 16 vCPU-hours.", "These runs were for 3 cuts of its faces together."]}}